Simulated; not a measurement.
{"formula": "Sc3Se2", "space_group": "R-3m", "property": "relaxed structure and formation energy", "method": {"name": "r²SCAN", "program": "dft", "known_error": "On compounds other than oxides and halides in our tests, it missed measured formation enthalpies by 0.06 eV per atom and volumes by 1.6% on average. Its competing phases and elements may have used any of our builds. Put on one zero, their energies agreed within 0.13 meV per atom in nine of ten, but about one magnetic run in fifty ended in another state."}, "notes": ["A learned potential took the relaxation's first steps, and DFT finished it. No distortion of lower symmetry was looked for, except any that an order of spins or orbitals brings, so the crystal may be unstable against one.", "The hull is built from a list of measured and predicted phases of these elements, in the same method. Most of those were relaxed by a learned potential and then loosely by DFT, which in a few left the potential's cell as it was.", "In our tests the cohesive energies of 22 transition metals missed by 0.4 eV per atom on average, and a compound carries its elements' errors in proportion.", "The states at the Fermi level are averaged over about 0.1 eV.", "A label such as Sc1 counts that element's sites, in the structure's order.", "The formation energy is relative to hcp Sc (ferromagnetic in r²SCAN, unlike the real metal; the moments lower that metal by about 40 meV per Sc atom) and trigonal Se."], "caution": "Some of these results are doubtful; see the notes after them.", "structure": {"cell": {"a": 3.708, "c": 27.552}, "sites": [["Sc", "3a", 0, 0, 0], ["Sc", "6c", 0, 0, 0.212], ["Se", "6c", 0, 0, 0.3929]], "relaxed_in": "r²SCAN", "before_relaxation": {"source": "a calculated one from the Alexandria database", "space_group": "R-3m", "cell": {"a": 3.709, "c": 27.656}, "sites": [["Sc", "3a", 0, 0, 0], ["Sc", "6c", 0, 0, 0.2116], ["Se", "6c", 0, 0, 0.3933]]}}, "values": {"formation_energy_eV_per_atom": -1.426, "energy_above_hull_meV_per_atom": 43, "cohesive_energy_eV_per_atom": 4.85, "band_gap_eV": 0.0, "states_at_fermi_level_per_eV_per_atom": 0.5, "unenhanced_sommerfeld_coefficient_mJ_per_K2_per_mol_of_atoms": 1.18, "density_g_per_cm3": 4.45, "volume_Å3_per_atom": 21.87, "magnetic_order": "ferromagnetic", "kind_of_order_is_decided_in_this_method": true, "net_moment_μB_per_formula_unit": 0.78, "dimensions_of_bonding": 3, "is_polar": false, "nearest_neighbours_Å": {"Sc–Se": 2.7}, "neighbours": {"Sc1": "6 Se at 2.70 Å [ScSe₆ octahedron, angles 87 to 93°]", "Sc2": "3 Se at 2.74 Å and 3 Sc at 3.29 Å", "Se": "6 Sc (3 at 2.70 and 3 at 2.74 Å)"}, "lowest_mixture_of_other_formulas": [{"formula": "ScSe", "space_group": "P6_3/mmc", "share_of_atoms": 0.8, "formation_energy_eV_per_atom": -1.836, "structure_is_by_analogy": true}, {"formula": "Sc", "share_of_atoms": 0.2}], "energy_above_that_mixture_meV_per_atom": 43}, "notes_on_the_results": {"notes": ["Through its 6 Se, Sc1 shares edges with 12 Sc, and corners with 6 Sc (Sc–Se–Sc 179°). Through its 3 Se, Sc2 shares edges with 3 Sc, and corners with 9 Sc (Sc–Se–Sc 85 to 179°).", "Another structure of this formula, one from Alexandria in space group Pnma, lies 23 meV per atom below the crystal. That structure has a formation energy of −1.449 eV per atom and 20.0 Å³ per atom, and is listed with 20 atoms in its primitive cell. On its own mesh of k-points, that structure's gap is zero in r²SCAN.", "The ScSe in the mixture lies 33 meV per atom below a measured form, which is in space group Fm-3m (COD 1537916).", "DFT often gives a metal weak moments that the real one lacks, so this one's may not be real."]}, "run_times": {"relaxation_and_ground_state": ["The learned potential PET-MAD, first guess at the structure, which DFT may not use (5 atoms): 13 s on 4 vCPUs (AMD EPYC).", "r²SCAN single point, 8 runs: from 7 s (5 atoms, 512 k-points, light settings) to 1.8 min (10 atoms, 256 k-points, spin-polarised, light settings) on 4 vCPUs (AMD EPYC), summing to 4.1 min.", "r²SCAN single point, 6 runs (10 atoms, spin-polarised): from 15 s to 42 s (both of those: 256 k-points, light settings) on 16 vCPUs (AMD EPYC), summing to 2.8 min.", "r²SCAN relaxation (5 atoms, 432 k-points, spin-polarised, 5 steps): 10 s on 16 vCPUs (AMD EPYC).", "r²SCAN single point with band energies (10 atoms, 484 k-points, bands at 148 k-points, spin-polarised): 37 s on 16 vCPUs (AMD EPYC).", "Together these used 75 vCPU-minutes."]}}